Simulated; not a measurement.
{"formula": "Nd3Bi7", "space_group": "Immm", "property": "plasma frequency and Fermi velocity", "method": {"name": "r²SCAN+rVV10", "program": "Our DFT code and BoltzTraP2 26.3.1", "known_error": "In our tests on 28 metals, its plasma frequencies missed the measured ones by 13% in the median and were mostly too high, most of all in the magnets Fe and FeSn, at 1.7 and 2.6 times the measured."}, "notes": ["BoltzTraP2 interpolated the bands from 3332 irreducible k-points. The sums over the Fermi surface are at 300 K, without spin–orbit coupling. The plasma frequency is Drude's, unscreened. All electrons are taken to have one mean free path λ, which isn't calculated. Correlations that make electrons heavier are left out.", "The remaining notes are on the crystal's structure and ground state.", "Nd is calculated as trivalent, with its 4f electrons held in the core, so their moment and levels are left out. Its PAW file is pslibrary's, regenerated with an added f projector that was set by agreement with VASP.", "The ground state's values with spin–orbit coupling are our DFT code's without it, plus the changes that VASP finds in r²SCAN, since our DFT code can't add it with our PAW files that hold 4f electrons in the core."], "values": {"plasma_frequency_eV": 2.95, "rms_fermi_velocity_1e5_m_per_s": 4.52, "resistivity_times_mean_free_path_1e-16_ohm_m2": 29.7, "lowest_plasma_frequency_eV": 2.24, "highest_plasma_frequency_eV": 3.48, "resistivity_times_mean_free_path_along_best_axis_1e-16_ohm_m2": 22.3, "resistivity_times_mean_free_path_along_worst_axis_1e-16_ohm_m2": 54.4}, "structure": {"cell": {"a": 4.312, "b": 15.402, "c": 19.139}, "sites": [["Nd", "4i", 0, 0, 0.172], ["Nd", "8l", 0, 0.1375, 0.3676], ["Bi", "2a", 0, 0, 0], ["Bi", "2c", 0.5, 0.5, 0], ["Bi", "4g", 0, 0.3413, 0], ["Bi", "4j", 0.5, 0, 0.2998], ["Bi", "8l", 0, 0.2121, 0.1967], ["Bi", "8l", 0, 0.3587, 0.4136]], "relaxed_in": "r²SCAN+rVV10", "starting_structure": "a calculated one from the Open Quantum Materials Database"}, "ground_state": {"method": "r²SCAN+rVV10", "program": "our DFT code", "energy_above_hull_meV_per_atom": 18, "magnetic_order_without_4f_moments": "none"}, "notes_on_the_results": {"notes": ["The plasma frequency is 3.48 eV along a, 3.00 along c and 2.24 along b, with a root mean square of 2.95. On their own k-mesh, these sums have 0.52 states per eV and atom at the Fermi level.", "The resistivity times λ is 22.3 × 10⁻¹⁶ Ω m² along a, 26.5 along c and 54.4 along b, with a harmonic mean of 29.7."]}, "run_times": {"this_property": ["Our DFT code, r²SCAN+rVV10 single point with band energies, 13 runs (20 atoms, 81 k-points): from 25 s (bands at 31 k-points) to 3.6 min (bands at 1,111 k-points) on 16 vCPUs (AMD EPYC), summing to 24 min.", "BoltzTraP2, band interpolation and Boltzmann transport, 5 runs (20 atoms, 10 bands): from 2 s (31 irreducible k-points) to 8 s (1,101 irreducible k-points) on 4 vCPUs (AMD EPYC), summing to 20 s.", "BoltzTraP2, band interpolation and Boltzmann transport (20 atoms, 10 bands, 3,332 irreducible k-points): 95 s on 32 vCPUs (AMD EPYC).", "Together these used 7.2 vCPU-hours."]}}